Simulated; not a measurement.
{"formula": "CuNbF6", "space_group": "Fm-3m", "property": "orbital make-up of the electronic states", "method": {"name": "r²SCAN, with Löwdin's projections of the states", "program": "our DFT code", "known_error": "In our tests on 61 crystals, our DFT code and VASP agreed within 0.05 eV on a centre and 1 point on a share nine times in ten, but another choice of orbitals often changes a share by 10 to 60% of itself, and typically moves a centre by 0.1 eV, or by 0.3 for an early metal's d and 0.7 for a metal's p."}, "notes": ["Our DFT code projects the states on free atoms' orbitals, made orthogonal by Löwdin's method, and our own script averages over energy, so counts and shares are approximate.", "A shell's centre is the mean energy of the middle 80% of its filled states, over all its element's atoms, and its marks are the means around their 10% and 90% points. Its count includes its share of the bonds, so a formally empty shell has one too.", "What a shell has below the lowest energy that is counted, as in the 2s bands of N, O and F, is left out, so its count can be short.", "Energies are from the valence-band top, and states are counted down to −12 eV. A shell may have gaps between its marks, so its centre is a mean and needn't be a level. Weight in a distant band can pull a mark far out, and the centre too.", "The shares of the highest filled and the lowest empty state are means over any states that are degenerate with them. Those within 0.3 eV can differ, since a flatter band nearby can outweigh that state.", "The rest of the states lies in shells that aren't named, such as most elements' outer s, or in no orbital, as between the atoms. Most metals' empty p shells aren't projected on, so their neighbours' counts and shares take in part of that weight.", "The remaining notes are on the crystal's structure and ground state.", "r²SCAN puts Cu's and Ag's filled d levels too high, so such a compound's gap is typically 1 to 2 eV too narrow, and can close."], "structure": {"cell": {"a": 8.13}, "sites": [["Cu", "4a", 0, 0, 0], ["Nb", "4b", 0.5, 0.5, 0.5], ["F", "24e", 0.2643, 0, 0]], "relaxed_in": "r²SCAN", "starting_structure": "a calculated one from the Open Quantum Materials Database"}, "values": {"filled_shells": {"Cu 3d": {"electrons_per_atom": 9.8, "centre_eV": -0.45, "lower_mark_eV": -1.1, "upper_mark_eV": -0.1}, "Nb 4d": {"electrons_per_atom": 2.2, "centre_eV": -8.14, "lower_mark_eV": -9.2, "upper_mark_eV": -4.5}, "F 2p": {"electrons_per_atom": 5.5, "centre_eV": -6.83, "lower_mark_eV": -8.6, "upper_mark_eV": -5.8}}, "shares_within_0.3_eV_of_the_valence_band_top_percent": {"Cu 3d": 92, "F 2p": 4, "Nb 4d": 1, "the rest": 2}, "shares_within_0.3_eV_of_the_conduction_band_bottom_percent": {"Nb 4d": 69, "F 2p": 22, "Cu 3d": 2, "the rest": 6}, "shares_of_the_highest_filled_state_percent": {"Cu 3d": 92, "F 2p": 7, "the rest": 1}, "shares_of_the_lowest_empty_state_percent": {"Nb 4d": 69, "F 2p": 21, "the rest": 10}}, "ground_state": {"method": "r²SCAN", "program": "our DFT code", "energy_above_hull_meV_per_atom": 46, "magnetic_order": "none"}, "run_times": {"this_property": ["Our DFT code, r²SCAN single point with density of states (8 atoms, 6×6×6 k-mesh, 12×12×12 k-mesh for the density of states): 13 s on 4 vCPUs (AMD EPYC)."]}}